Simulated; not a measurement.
{"material": "amorphous Si₇₀Al₃₀ oxynitride with 31% N", "nominal_atomic_percent": {"Al": 11.53, "N": 19.08, "O": 42.48, "Si": 26.91}, "how_its_cells_were_made": "The learned potential PET-MAD-S 1.6 cooled 6 melts of about 102 atoms (starting temperature 3800 to 4400 K) at 85 to 98 K/ps, with its pressure corrected to DFT's, to 45% of their starting temperature, and then to 300 K in a few ps. VASP, in r²SCAN+rVV10 without spin, then relaxed each glass's atoms and volume at 0 K. Springs kept the hot anions from pairing. So fast a quench leaves more disorder than a real glass has, and the composition may really crystallise or unmix.", "cell": "Number 2 of 6. One cell's values scatter about the glass's.", "atoms_in_the_cell": {"Al": 12, "N": 20, "O": 44, "Si": 28}, "structure": {"method": "A learned potential's quench, last relaxed in r²SCAN+rVV10 by our DFT code.", "cubic_cell_side_angstrom": 10.98, "positions_angstrom": {"Al": [[5.27, 2.52, 0.76], [10.63, 4.78, 1.94], [9.01, 3.82, 7.16], [8.2, 0.72, 4.56], [5.1, 3.6, 7.13], [4.26, 0.27, 7.64], [2.49, 9.03, 0.06], [3.06, 2.31, 9.31], [7.72, 4.7, 0.36], [3.31, 0.33, 4.38], [0.1, 1.35, 6.5], [10.58, 2.4, 9.18]], "N": [[7.24, 3.17, 6.83], [10.34, 0.83, 4.8], [1.77, 10.32, 4.34], [7.52, 0.26, 0.13], [10.47, 9.24, 3.34], [5.23, 3.45, 5.18], [6.85, 5.53, 1.71], [6.33, 9.65, 2.23], [1.41, 5.4, 2.05], [9.52, 1.79, 10.52], [0.35, 3.28, 3.03], [9.86, 7.12, 5.26], [9.44, 5.43, 3.14], [7.04, 0.35, 6.01], [1.56, 9.71, 1.53], [7.36, 1.06, 8.82], [5.26, 9.69, 7.54], [7.82, 7.51, 3.4], [6.95, 3.09, 0.06], [3.01, 0.6, 8.8]], "O": [[8.41, 6.19, 9.73], [3.35, 3.35, 7.74], [0.24, 6.16, 9.56], [8.21, 9.61, 4.43], [2.57, 7.36, 0.5], [2.42, 7.76, 3.18], [2.97, 4.23, 4.04], [1.15, 4.95, 7.35], [0.5, 0.57, 9.79], [4.09, 9.77, 0.41], [9.61, 4.84, 0.42], [9.93, 2.16, 7.52], [4.9, 3.69, 2.2], [9.41, 7.85, 7.88], [6.79, 9.15, 9.64], [5.5, 0.87, 1.61], [3.81, 10.13, 3.02], [4.11, 6.18, 2.28], [5.77, 9.02, 4.83], [4.83, 5.34, 10.87], [1.32, 2.91, 8.93], [3.92, 2.61, 10.73], [6.82, 7.47, 7.71], [9.21, 10.23, 9.27], [9.76, 4.17, 5.62], [1.36, 2.53, 6.18], [5.2, 4.98, 8.27], [0.86, 0.03, 7.34], [10.02, 10.02, 0.62], [9.76, 4.04, 8.95], [5.24, 1.78, 7.57], [2.81, 6.02, 9.0], [4.3, 0.06, 5.77], [4.82, 7.48, 9.31], [8.17, 0.59, 2.77], [8.46, 5.48, 7.28], [7.84, 2.45, 4.32], [7.17, 5.04, 4.46], [1.76, 9.3, 9.47], [3.65, 1.8, 3.58], [0.93, 7.45, 7.34], [10.96, 0.74, 2.23], [0.79, 5.41, 4.66], [10.56, 9.4, 6.0]], "Si": [[5.83, 8.46, 8.53], [7.63, 10.5, 9.57], [2.27, 9.34, 3.01], [5.17, 5.3, 1.5], [9.86, 5.38, 9.84], [2.55, 6.66, 1.93], [10.83, 1.77, 3.41], [10.13, 5.46, 4.75], [7.13, 0.09, 1.71], [1.57, 10.75, 8.78], [7.78, 5.81, 3.16], [6.88, 8.89, 3.66], [5.77, 10.16, 5.99], [10.49, 7.9, 6.66], [10.01, 0.13, 10.4], [0.12, 10.16, 4.68], [1.49, 4.51, 3.53], [6.88, 1.54, 7.27], [1.77, 3.48, 7.39], [4.24, 3.27, 3.83], [4.81, 10.27, 1.71], [7.82, 1.81, 10.37], [4.42, 5.9, 9.34], [9.23, 8.25, 4.1], [10.96, 10.09, 1.9], [8.21, 6.77, 8.09], [1.36, 6.22, 8.34], [6.95, 3.53, 5.11]]}}, "density": {"method": "The volume that VASP's r²SCAN+rVV10 gave after the learned potential's quench.", "known_error": "It was 4% from the measured density (root mean square) in 45 oxide glasses and dense films.", "g_per_cm3": 2.63}, "thermal_conductivity": {"method": "Calculated by the harmonic theory of Allen and Feldman, in r²SCAN+rVV10 without spin, by our plane-wave PAW DFT code. That relaxed the cell's atoms again at its volume, to 0.003 eV/Å, and found its force constants by perturbation theory, at 500 eV and Γ. They were interpolated to 4×4×4 wavevectors, with the long-ranged forces of the Born charges. A mode's diffusivity sums its couplings to the others by the heat flux, and we gave that sum's delta function a Gaussian's standard deviation of 1.6 meV, which is four spacings of the lower half of the modes. The modes have Bose–Einstein statistics, and the structure is frozen at every temperature. Anharmonicity, the long free paths of sound waves, any electrons' heat and a film's interfaces are left out.", "known_error": "It usually reads low, and it failed its check on films. For about 55 bulk oxide glasses at room temperature, it gave a median 0.8 of the measured value, and 0.65 to 1.1 for eight in ten. About a quarter of those were measured as diffusivities, which we multiplied by our own heat capacities. For 19 oxide and nitride films the median was 0.8 too, but that range was 0.5 to 1.6, and it predicted the changes between one laboratory's films no better than assuming none. In–Zn and In–Ga–Zn oxides read 0.45 to 0.75, and no oxide of Hf or Zr could be checked. Other temperatures are nearly unchecked, and the cold values can be much lower still, as Si₃N₄'s was at 100 K.", "at_300_k_w_per_m_k": 1.07, "along_x_y_and_z_at_300_k_w_per_m_k": [1.19, 1.06, 0.954], "by_temperature_w_per_m_k": {"100 K": 0.452, "150 K": 0.683, "200 K": 0.851, "250 K": 0.975, "300 K": 1.07, "400 K": 1.19, "500 K": 1.27, "600 K": 1.32}}, "dielectric_response": {"method": "Perturbation theory in r²SCAN+rVV10 by our DFT code, on a shifted 2×2×2 mesh, with the ions' part from the harmonic modes at Γ. One soft mode can dominate that part in a cell.", "known_error": "These weren't themselves checked against measurements. In 356 oxide cells both constants were a median 2% above those of a method in VASP, whose static constant erred by about 25% against measured oxides. That one was 1.6 to 1.8 times too high for five of nine films with much La or Zr, and only 0.4 to 0.6 of the four highest measured constants, those of Nb₂O₅, SrTa₂O₆, LaLuO₃ and a bismuth borate.", "electronic_dielectric_constant": 2.81, "static_dielectric_constant": 6.19, "mean_born_charges_e": {"Al": 2.71, "N": -2.11, "O": -1.79, "Si": 3.15}}, "run_times": ["r²SCAN+rVV10 relaxation, perturbation theory with a field and Allen–Feldman sums in our DFT code (104 atoms): 370 s on 16 vCPUs (AMD EPYC)."]}